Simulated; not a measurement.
{"formula": "Rb2CoPu3O12", "space_group": "R-3m", "property": "effective masses", "method": {"name": "r²SCAN without spin–orbit coupling or phonons, as the bare bands' conductivity masses, averaged over each edge's carriers at 300 K", "program": "The DFT code and BoltzTraP2 26.3.1"}, "notes": ["A carrier's mass is the harmonic mean over directions.", "The distance to the next band is the least at one k-point, among the states within 0.1 eV of the edge.", "The masses are averaged over magnetic domains.", "A density-of-states mass is that of one band with both spins which would hold as many carriers.", "The moments are held in their order, which a real crystal may have lost at 300 K. Another order, even of nearly the same energy, can halve or double a heavy mass.", "In reality an actinide's 5f bands are much changed by spin–orbit coupling and by correlation, which are left out, so the figures for any edge that is made of them are only a rough guide.", "Coordinates of k are in the reciprocal axes of the conventional cell.", "The remaining notes are on the crystal's structure and ground state.", "A partly filled 5f shell has several states in r²SCAN, and a calculation can end in one that is up to 0.1 eV per atom above the lowest, with another gap and another ranking of the magnetic orders.", "r²SCAN puts the filled 5f levels of plutonium too high and the empty ones too low, so the real gap may be much wider than r²SCAN's, as it was by 1.5 to 2 eV in our tests of three dioxides.", "With spin–orbit coupling a gap in r²SCAN is usually too narrow, so it needn't be nearer the real one than the gap without.", "r²SCAN can choose the wrong magnetic order, or give one to a crystal that really has none."], "caution": "Some of these results are doubtful; see the notes after them.", "structure": {"cell": {"a": 7.748, "c": 16.879}, "sites": [["Rb", "6c", 0, 0, 0.3692], ["Co", "3a", 0, 0, 0], ["Pu", "9d", 0.5, 0, 0.5], ["O", "18h", 0.1169, 0.8831, 0.9392], ["O", "18h", 0.1283, 0.8717, 0.2001]], "relaxed_in": "r²SCAN", "starting_structure": "a calculated one from the Alexandria database"}, "values": {"electron_mass_mₑ": 1.8, "electron_masses_by_direction_mₑ": {"in the ab plane": 2.4, "along c": 1.2}, "electron_density_of_states_mass_mₑ": 1.5, "effective_density_of_conduction_states_at_300_K_per_cm3": 4.6e+19, "conduction_bottom_at": "zone-boundary point k = (0, 0, 1.5)", "distance_to_the_next_conduction_band_of_its_spin_eV": 0.39, "distance_to_the_conduction_bottom_of_the_other_spin_eV": 0.44, "hole_mass_mₑ": 14, "hole_masses_by_direction_mₑ": {"in the ab plane": 11, "along c": 36}, "hole_density_of_states_mass_mₑ": 12, "effective_density_of_valence_states_at_300_K_per_cm3": 1.1e+21, "valence_top_at": "near k = (0.09, 0.32, 0.37)", "distance_to_the_next_valence_band_of_its_spin_eV": 0.01, "distance_to_the_valence_top_of_the_other_spin_eV": 0.34}, "ground_state": {"method": "r²SCAN", "program": "dft", "energy_above_hull_meV_per_atom": 101, "magnetic_order": "ferrimagnetic"}, "notes_on_the_results": {"notes": ["HSE06 puts the valence top at zone-boundary point k = (0, 0, 1.5), so the holes' masses may differ from these.", "The gap of these bands, 0.50 eV, is well under HSE06's, 2.31, so their edges may be other states than the real ones, or have other shapes.", "The remaining notes are on the crystal's structure and ground state.", "The ground state's moments on plutonium are the spins alone, without the orbital moments that spin–orbit coupling brings. The real moments on plutonium, and their order, may be quite different, or they may vanish.", "In its magnetic order, a distortion strains the crystal by up to 1.2% and shifts atoms by up to 0.08 Å, which is averaged out in the structure that is given."], "on_the_method": {"known_error": "We have no test on magnets or on bands as narrow as its holes', whose masses depend strongly on the functional, and whose real carriers often hop as small polarons."}}, "run_times": {"this_property": ["r²SCAN single point with band energies, 6 runs (18 atoms, 135 k-points, spin-polarised): from 51 s (bands at 1 k-point) to 2.6 min (bands at 320 k-points) on 16 vCPUs (Intel Xeon), summing to 10 min.", "BoltzTraP2, band interpolation and Boltzmann transport (18 atoms, 10 bands, 464 irreducible k-points): 7 s on 4 vCPUs (Intel Xeon).", "Together these used 2.8 vCPU-hours."]}}